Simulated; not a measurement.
{"series": "Guests making the same hops into vacancies of amorphous Ru₇₀Ta₃₀, in which only the guest changes", "guest": "Ge", "host": "amorphous Ru₇₀Ta₃₀", "what": "One Ge atom on a site of Ru, hopping into a vacancy of that site's element beside it. A real glass needn't diffuse by vacancies, which can close up, above all when it's warm.", "method": "Plane-wave PAW DFT in our DFT code, in neutral cells at the host's own lattice, with a Gaussian smearing of 0.1 eV and no vibrational terms. r²SCAN relaxed the atoms to about 0.025 eV/Å, and ran climbing-image elastic bands to 0.06, at the one k-point (¼, ¼, ¼) and without the program's default test that a top has only one unstable direction. Its energies are single points with a search for lower electronic states, on a shifted 2×2×2 mesh, with a smooth cutoff centred on 510 eV, and are extrapolated to no smearing. PBEsol and RPBE have the same structures, scaled to the host's volume in that functional, with no relaxation or search of their own, so a very low barrier can come out negative. They start from r²SCAN's state, or for a foreign guest from V to Ni afresh, with a moment on it.", "search": "The learned potential PET-MAD-S 1.6 tried 24 random vacancies, each with up to three of its nearest like atoms. 16 stayed open at both ends of a hop with a barrier, and each took its easiest such hop. r²SCAN ran 12 of them for the host's own atom, and these are among those that it confirmed. So they aren't a fair sample of all its sites, and probably favour that atom over a guest. A guest starts from that atom's band. The potential also relaxed three bowed paths for it, and r²SCAN ran the lowest that went another way, if that was about as low. Other neighbours' hops, and the vacancy's way back round the guest, weren't tried.", "definitions": "The substitution energy is that of exchanging a host atom for the guest, with both elements as reservoirs. It and the binding count from any lower state to which the host relaxed once its atom was put back (host_settled_by_eV). A vacancy's formation energy is against its own element too. The binding is positive where the guest makes the vacancy cheaper to form. The barrier is the path's top over its start. The activation over the host's own atom is the guest's barrier, less that atom's on the same hop and less the binding. An element's reference is its crystal, relaxed in each functional: diamond-type Ge; hexagonal close-packed Ru. A rate is (kT/h) exp(−barrier/kT), with that prefactor assumed, for a guest that is already at the start. It ignores the hop back, and so is no rate of diffusion. Neighbours lie within 0.45 Å of the sum of the two covalent radii. Charges and volumes are Bader's, and are null where the program warned of unstable basins at or beside the guest, and for Be, whose charges proved erratic. Moments are Hirshfeld's, and in a host that is otherwise no magnet a small one on the cell alone may be an artefact. atoms_near lists those within 3.6 Å of the guest, by their x, y and z from it in Å. band is at the one k-point, and gives each image's distance of the guest from its start in Å, and its energy in eV. Of the other bands, an unfinished one was usually stopped as too high, so its top is no saddle, and one to no well ends under 0.05 eV below its top. band's_warnings are the program's own codes. estimated_change_at_a_relaxed_volume_eV comes from the pressures and the bulk modulus, and isn't included in any value.", "lab_check": "This missed its check. In 14 cases in glasses of metals alone, changes between guests in the main method's mean activation over the host's own atom were set against those in measured activation energies of diffusion (Hahn et al., 1987; Dörner and Mehrer, 1991; Sharma et al., 1994; Faupel et al., 2003). They were off by a mean of 0.28 eV, or 99% of their measured size, and 3 of the 6 over 0.3 eV had the right sign. No barrier, binding, substitution energy or vacancy's energy was checked by itself.", "known_errors": "Sites differ, and one guest's barriers in one host scatter by a median 60% of their mean. A missed path leaves a barrier too high. Twice as many bowed paths from another seed moved 48 barriers by a mean of 0.000 eV (0.0% of their mean size). Going from the one k-point to the mesh moved 1309 barriers of voids and vacancies by a mean of 0.05 eV (5% of their mean size), and a 3×3×3 mesh then moved 16 voids' barriers by a mean of 0.02 eV (1% of their mean size). VASP's r²SCAN, on the same structures, differed from 23 barriers by a mean of 0.005 eV (0.5% of their mean size). The test of a top's order left 13 voids' barriers unchanged, 12 of them in metallic glasses. Three more, in trial cells of nitrides, gave no comparison, as the repeat found a lower start. No larger cell was tried.", "the_host": {"cells": "3 periodic cells with no surface, chosen from four or five for a low energy and no strong Bragg peak, though so small a cell can be partly ordered or demixed. Learned potentials quenched them from the melt (NEP89, under 1 GPa, at about 100 K/ps; PET-MAD-S 1.6 at about 60 K/ps). The learned PET-MAD-S 1.6 annealed each briefly and kept whichever of 460 or more local disturbances, swaps of unlike atoms among them, lowered it, and r²SCAN relaxed it to about zero stress. Such a glass can still settle further, and a deposited film can be more porous, less pure or crystalline.", "atoms_in_a_cell": {"Ru": 70, "Ta": 30}, "in_r²SCAN_without_spin": {"density_g_cm3": 13.65, "one_cell's_rough_bulk_modulus_GPa": 280, "states_at_the_Fermi_level_per_eV_and_atom": 0.82, "mean_Bader_charges_e": {"Ru": -0.55, "Ta": 1.28}}}, "over_the_hops": {"on_Ru_sites": {"substitution_energy_eV": {"count": 4, "mean": {"r²SCAN": -0.42, "PBEsol": -0.58, "RPBE": -0.36}, "r²SCAN's_range": [-0.5, -0.27], "r²SCAN's_standard_error": 0.05, "methods'_agreement_beyond_0.05_eV": {"on_each_member's_sign": {"agree": 4, "disagree": 0}, "on_each_pair's_order": {"agree": 5, "disagree": 0, "too_close_to_tell": 1}}}, "binding_to_the_vacancy_eV": {"count": 4, "mean": {"r²SCAN": 0.29, "PBEsol": 0.31, "RPBE": 0.29}, "r²SCAN's_range": [0.19, 0.41], "r²SCAN's_standard_error": 0.05, "methods'_agreement_beyond_0.05_eV": {"on_each_member's_sign": {"agree": 4, "disagree": 0}, "on_each_pair's_order": {"agree": 4, "disagree": 0, "too_close_to_tell": 2}}}, "barrier_eV": {"count": 4, "mean": {"r²SCAN": 0.22, "PBEsol": 0.17, "RPBE": 0.17}, "r²SCAN's_range": [0.05, 0.43], "r²SCAN's_standard_error": 0.09, "methods'_agreement_beyond_0.05_eV": {"on_each_member's_sign": {"agree": 3, "disagree": 0, "too_close_to_tell": 1}, "on_each_pair's_order": {"agree": 5, "disagree": 0, "too_close_to_tell": 1}}}, "activation_over_the_host's_own_atom_eV": {"count": 4, "mean": {"r²SCAN": -0.55, "PBEsol": -0.54, "RPBE": -0.52}, "r²SCAN's_range": [-0.76, -0.34], "r²SCAN's_standard_error": 0.09, "methods'_agreement_beyond_0.05_eV": {"on_each_member's_sign": {"agree": 4, "disagree": 0}, "on_each_pair's_order": {"agree": 5, "disagree": 0, "too_close_to_tell": 1}}}}}, "hops": [{"hop": 1, "cell": 1, "between_sites_of": "Ru", "barrier_eV": {"r²SCAN": 0.1, "PBEsol": 0.07, "RPBE": 0.06}, "end_over_start_eV": {"r²SCAN": -1.03, "PBEsol": -1.0, "RPBE": -0.97}, "substitution_energy_eV": {"r²SCAN": -0.42, "PBEsol": -0.55, "RPBE": -0.34}, "binding_to_the_vacancy_eV": {"r²SCAN": 0.34, "PBEsol": 0.4, "RPBE": 0.35}, "activation_over_the_host's_own_atom_eV": {"r²SCAN": -0.34, "PBEsol": -0.44, "RPBE": -0.36}, "barrier_of_the_host's_own_atom_eV": {"r²SCAN": 0.1, "PBEsol": 0.12, "RPBE": 0.08}, "vacancy's_formation_energy_with_no_guest_eV": {"r²SCAN": 2.26, "PBEsol": 2.39, "RPBE": 2.13}, "barrier_in_VASP_on_the_same_structures_eV": {"r²SCAN": 0.1}, "log10_of_the_hop's_rate_per_s": {"100 °C": {"r²SCAN": 11.5, "PBEsol": 11.9, "RPBE": 12.0, "spread": 0.5}, "400 °C": {"r²SCAN": 12.4, "PBEsol": 12.6, "RPBE": 12.7, "spread": 0.3}}, "in_r²SCAN": {"with_no_vacancy": {"distance_from_the_site_Å": 0.1, "neighbours": {"Ru": {"count": 6, "shortest_Å": 2.46, "mean_Å": 2.59}, "Ta": {"count": 4, "shortest_Å": 2.71, "mean_Å": 2.87}}, "charge_e": -0.17, "volume_Å³": 14.2, "moment_μB": 0.0}, "at_the_start": {"neighbours": {"Ru": {"count": 5, "shortest_Å": 2.41, "mean_Å": 2.62}, "Ta": {"count": 4, "shortest_Å": 2.83, "mean_Å": 2.86}}, "charge_e": -0.24, "volume_Å³": 16.1, "moment_μB": 0.0, "atoms_near": "Ru -1.67 1.42 0.98; Ru 2.37 -0.37 0.28; Ru -2.45 -0.09 -1.01; Ru -0.66 1.97 -1.74; Ta 0.29 -2.80 -0.23; Ta -0.56 -0.98 -2.60; Ta 1.37 2.49 -0.24; Ru 1.92 0.66 -2.08; Ta -2.07 -1.46 1.50; Ta 1.90 1.31 2.43; Ru 1.92 -1.95 -1.95; Ru -0.72 0.64 3.35"}, "at_the_top": {"neighbours": {"Ru": {"count": 4, "shortest_Å": 2.37, "mean_Å": 2.64}, "Ta": {"count": 5, "shortest_Å": 2.75, "mean_Å": 2.96}}, "charge_e": -0.2, "volume_Å³": 16.6, "moment_μB": 0.0, "atoms_near": "Ru -1.78 1.52 0.36; Ru 2.33 -0.30 -0.37; Ta -2.14 -1.45 0.95; Ta 0.24 -2.70 -0.82; Ru -0.72 0.68 2.69; Ru -2.46 -0.05 -1.58; Ta 1.32 2.48 -0.85; Ta 1.96 1.36 1.86; Ru -0.66 2.00 -2.35; Ta -0.52 -0.84 -3.12; Ru 2.02 0.72 -2.69"}, "moving_most_across_the_top": "the guest", "at_the_end": {"neighbours": {"Ru": {"count": 7, "shortest_Å": 2.49, "mean_Å": 2.64}, "Ta": {"count": 4, "shortest_Å": 2.81, "mean_Å": 2.92}}, "charge_e": -0.16, "volume_Å³": 14.9, "moment_μB": 0.0}, "jump_Å": 2.44, "neighbours_left_behind": 6, "other_atoms_that_moved_over_1_Å": [], "band": [[0.0, 0.0], [0.6, 0.09], [1.1, -0.03], [1.6, -0.34], [2.1, -0.85], [2.4, -1.05], [2.4, -1.08]], "moved_with_spin": false, "rise_in_the_cell's_pressure_from_start_to_top_GPa": -0.04, "estimated_change_at_a_relaxed_volume_eV": {"barrier": 0.0}}}, {"hop": 2, "cell": 1, "between_sites_of": "Ru", "barrier_eV": {"r²SCAN": 0.43, "PBEsol": 0.36, "RPBE": 0.36}, "end_over_start_eV": {"r²SCAN": -0.11, "PBEsol": -0.11, "RPBE": -0.06}, "substitution_energy_eV": {"r²SCAN": -0.27, "PBEsol": -0.46, "RPBE": -0.25}, "binding_to_the_vacancy_eV": {"r²SCAN": 0.19, "PBEsol": 0.19, "RPBE": 0.18}, "activation_over_the_host's_own_atom_eV": {"r²SCAN": -0.49, "PBEsol": -0.42, "RPBE": -0.43}, "barrier_of_the_host's_own_atom_eV": {"r²SCAN": 0.73, "PBEsol": 0.59, "RPBE": 0.6}, "vacancy's_formation_energy_with_no_guest_eV": {"r²SCAN": 1.23, "PBEsol": 1.34, "RPBE": 1.17}, "log10_of_the_hop's_rate_per_s": {"100 °C": {"r²SCAN": 7.1, "PBEsol": 8.1, "RPBE": 8.0, "spread": 1.0}, "400 °C": {"r²SCAN": 9.9, "PBEsol": 10.5, "RPBE": 10.5, "spread": 0.6}}, "in_r²SCAN": {"with_no_vacancy": {"distance_from_the_site_Å": 0.1, "neighbours": {"Ru": {"count": 7, "shortest_Å": 2.5, "mean_Å": 2.71}, "Ta": {"count": 3, "shortest_Å": 2.63, "mean_Å": 2.75}}, "charge_e": -0.14, "volume_Å³": 14.4, "moment_μB": 0.0}, "at_the_start": {"neighbours": {"Ru": {"count": 6, "shortest_Å": 2.59, "mean_Å": 2.73}, "Ta": {"count": 4, "shortest_Å": 2.65, "mean_Å": 2.92}}, "charge_e": -0.2, "volume_Å³": 16.1, "moment_μB": 0.0, "atoms_near": "Ru -1.06 1.83 1.50; Ru 1.95 -1.45 0.92; Ta -2.19 -0.94 -1.17; Ta 1.53 1.71 1.47; Ru 1.82 -1.10 -1.75; Ru -2.21 -0.59 1.59; Ru -0.70 0.53 -2.68; Ru 0.17 -2.77 -0.69; Ta -0.38 -2.34 1.95; Ru 3.00 0.76 -0.36; Ru 0.18 -0.10 3.16; Ta 1.54 1.64 -2.32"}, "at_the_top": {"neighbours": {"Ru": {"count": 4, "shortest_Å": 2.44, "mean_Å": 2.64}, "Ta": {"count": 4, "shortest_Å": 2.69, "mean_Å": 2.86}}, "charge_e": -0.17, "volume_Å³": 17.0, "moment_μB": 0.0, "atoms_near": "Ru -0.52 1.01 2.16; Ru -0.11 -0.38 -2.46; Ta -1.53 -1.99 -0.97; Ta 2.06 0.41 1.76; Ru -2.65 0.55 0.70; Ru -1.49 -1.55 1.82; Ta -2.08 1.37 -1.54; Ta 2.12 0.76 -2.11; Ru 2.27 -1.90 -1.50; Ru -1.53 3.01 0.72"}, "moving_most_across_the_top": "the guest", "at_the_end": {"neighbours": {"Ru": {"count": 7, "shortest_Å": 2.48, "mean_Å": 2.72}, "Ta": {"count": 3, "shortest_Å": 2.74, "mean_Å": 2.78}}, "charge_e": -0.14, "volume_Å³": 15.4, "moment_μB": 0.0}, "jump_Å": 2.19, "neighbours_left_behind": 6, "other_atoms_that_moved_over_1_Å": [], "band": [[0.0, 0.0], [0.0, 0.04], [0.1, 0.14], [0.1, 0.19], [0.5, 0.3], [0.9, 0.42], [1.1, 0.43], [1.5, 0.32], [1.8, 0.05], [2.1, -0.16], [2.2, -0.19]], "moved_with_spin": false, "rise_in_the_cell's_pressure_from_start_to_top_GPa": 0.22, "estimated_change_at_a_relaxed_volume_eV": {"barrier": 0.01}}}, {"hop": 3, "cell": 2, "between_sites_of": "Ru", "barrier_eV": {"r²SCAN": 0.31, "PBEsol": 0.22, "RPBE": 0.22}, "end_over_start_eV": {"r²SCAN": -0.71, "PBEsol": -0.91, "RPBE": -0.7}, "substitution_energy_eV": {"r²SCAN": -0.49, "PBEsol": -0.69, "RPBE": -0.44}, "binding_to_the_vacancy_eV": {"r²SCAN": 0.21, "PBEsol": 0.22, "RPBE": 0.22}, "activation_over_the_host's_own_atom_eV": {"r²SCAN": -0.61, "PBEsol": -0.56, "RPBE": -0.56}, "barrier_of_the_host's_own_atom_eV": {"r²SCAN": 0.7, "PBEsol": 0.56, "RPBE": 0.57}, "vacancy's_formation_energy_with_no_guest_eV": {"r²SCAN": 2.41, "PBEsol": 2.62, "RPBE": 2.3}, "log10_of_the_hop's_rate_per_s": {"100 °C": {"r²SCAN": 8.8, "PBEsol": 9.9, "RPBE": 9.9, "spread": 1.1}, "400 °C": {"r²SCAN": 10.9, "PBEsol": 11.5, "RPBE": 11.5, "spread": 0.6}}, "in_r²SCAN": {"with_no_vacancy": {"distance_from_the_site_Å": 0.1, "neighbours": {"Ru": {"count": 8, "shortest_Å": 2.44, "mean_Å": 2.57}, "Ta": {"count": 3, "shortest_Å": 2.71, "mean_Å": 3.07}}, "charge_e": -0.01, "volume_Å³": 13.1, "moment_μB": 0.0}, "at_the_start": {"neighbours": {"Ru": {"count": 7, "shortest_Å": 2.47, "mean_Å": 2.59}, "Ta": {"count": 3, "shortest_Å": 2.72, "mean_Å": 3.06}}, "charge_e": -0.02, "volume_Å³": 14.3, "moment_μB": 0.0, "atoms_near": "Ru -1.66 -0.46 1.78; Ru -1.12 -1.71 -1.40; Ru 1.07 -1.18 1.98; Ru 1.07 -0.44 -2.27; Ru -0.55 2.10 1.39; Ru 2.61 -0.07 -0.08; Ta 1.17 2.24 -0.99; Ru 1.42 -2.50 -0.42; Ta -1.33 1.03 -2.63; Ta -0.94 -3.08 0.86; Ta 2.13 1.49 2.12; Ru -1.29 3.02 -0.90"}, "at_the_top": {"neighbours": {"Ru": {"count": 6, "shortest_Å": 2.43, "mean_Å": 2.64}, "Ta": {"count": 2, "shortest_Å": 2.65, "mean_Å": 2.77}}, "charge_e": -0.06, "volume_Å³": 15.3, "moment_μB": 0.0, "atoms_near": "Ru 0.04 -2.16 -1.11; Ru -0.58 -0.90 2.20; Ru 0.62 1.72 1.71; Ru -0.20 2.52 -0.69; Ta -0.22 0.49 -2.59; Ru -2.02 1.68 0.97; Ta 2.25 1.67 -0.69; Ru 2.16 -0.89 -1.92; Ru 2.00 -1.62 2.01; Ru -2.19 -2.50 0.64; Ta -2.43 -1.72 -1.72"}, "moving_most_across_the_top": "the guest", "at_the_end": {"neighbours": {"Ru": {"count": 6, "shortest_Å": 2.44, "mean_Å": 2.66}, "Ta": {"count": 4, "shortest_Å": 2.76, "mean_Å": 2.9}}, "charge_e": -0.29, "volume_Å³": 15.7, "moment_μB": 0.0}, "jump_Å": 2.06, "neighbours_left_behind": 5, "other_atoms_that_moved_over_1_Å": [], "band": [[0.0, 0.0], [0.2, 0.05], [0.8, 0.29], [1.2, 0.34], [1.8, 0.26], [2.1, 0.11], [2.3, 0.03], [2.3, -0.15], [2.2, -0.32], [2.1, -0.48], [2.1, -0.55]], "moved_with_spin": false, "rise_in_the_cell's_pressure_from_start_to_top_GPa": -0.16, "estimated_change_at_a_relaxed_volume_eV": {"barrier": 0.0}}}, {"hop": 4, "cell": 3, "between_sites_of": "Ru", "barrier_eV": {"r²SCAN": 0.05, "PBEsol": 0.01, "RPBE": 0.01}, "end_over_start_eV": {"r²SCAN": -0.54, "PBEsol": -0.56, "RPBE": -0.49}, "substitution_energy_eV": {"r²SCAN": -0.5, "PBEsol": -0.63, "RPBE": -0.4}, "binding_to_the_vacancy_eV": {"r²SCAN": 0.41, "PBEsol": 0.44, "RPBE": 0.41}, "activation_over_the_host's_own_atom_eV": {"r²SCAN": -0.76, "PBEsol": -0.76, "RPBE": -0.73}, "barrier_of_the_host's_own_atom_eV": {"r²SCAN": 0.39, "PBEsol": 0.33, "RPBE": 0.33}, "vacancy's_formation_energy_with_no_guest_eV": {"r²SCAN": 1.48, "PBEsol": 1.52, "RPBE": 1.36}, "log10_of_the_hop's_rate_per_s": {"100 °C": {"r²SCAN": 12.2, "PBEsol": 12.8, "RPBE": 12.7, "spread": 0.6}, "400 °C": {"r²SCAN": 12.8, "PBEsol": 13.1, "RPBE": 13.1, "spread": 0.3}}, "in_r²SCAN": {"with_no_vacancy": {"distance_from_the_site_Å": 0.2, "neighbours": {"Ru": {"count": 6, "shortest_Å": 2.46, "mean_Å": 2.58}, "Ta": {"count": 5, "shortest_Å": 2.58, "mean_Å": 2.83}}, "charge_e": -0.27, "volume_Å³": 13.8, "moment_μB": 0.0}, "at_the_start": {"neighbours": {"Ru": {"count": 5, "shortest_Å": 2.43, "mean_Å": 2.6}, "Ta": {"count": 5, "shortest_Å": 2.62, "mean_Å": 2.85}}, "charge_e": -0.26, "volume_Å³": 14.9, "moment_μB": 0.0, "atoms_near": "Ru -1.60 -1.53 -0.98; Ru -0.97 1.76 1.41; Ru 2.44 -0.25 0.40; Ru 0.63 -2.47 0.23; Ta -0.64 1.30 -2.19; Ta 0.83 0.04 2.50; Ta 1.35 -1.45 -2.10; Ta -2.83 1.08 -0.15; Ru 1.95 1.12 -2.07; Ta 1.25 2.79 0.00"}, "at_the_top": {"neighbours": {"Ru": {"count": 5, "shortest_Å": 2.34, "mean_Å": 2.61}, "Ta": {"count": 5, "shortest_Å": 2.56, "mean_Å": 2.97}}, "charge_e": -0.2, "volume_Å³": 15.5, "moment_μB": 0.0, "atoms_near": "Ru -1.27 -1.19 -1.57; Ru -0.52 2.18 0.97; Ru 1.05 -2.21 -0.34; Ta 1.35 0.59 2.10; Ru 2.74 0.13 -0.09; Ta -0.15 1.58 -2.39; Ta -2.45 1.49 -0.58; Ru 0.18 -2.17 2.14; Ta 1.75 -1.00 -2.53; Ta -2.36 0.20 2.22"}, "moving_most_across_the_top": "the guest", "at_the_end": {"neighbours": {"Ru": {"count": 5, "shortest_Å": 2.46, "mean_Å": 2.6}, "Ta": {"count": 4, "shortest_Å": 2.75, "mean_Å": 2.81}}, "charge_e": -0.33, "volume_Å³": 15.7, "moment_μB": 0.0}, "jump_Å": 2.17, "neighbours_left_behind": 5, "other_atoms_that_moved_over_1_Å": [], "band": [[0.0, 0.0], [0.4, 0.05], [0.8, 0.1], [1.3, -0.02], [1.7, -0.26], [2.0, -0.47], [2.2, -0.53]], "moved_with_spin": false, "rise_in_the_cell's_pressure_from_start_to_top_GPa": -0.1, "estimated_change_at_a_relaxed_volume_eV": {"barrier": 0.0}}}], "run_times": ["r²SCAN relaxations and elastic bands in our DFT code, for a hop into a vacancy, 3 runs (99 atoms): 30 to 74 s each on one H200.", "searches for lower electronic states, and single points in r²SCAN, PBEsol and RPBE, in our DFT code, 6 runs (99 to 100 atoms): 44 to 164 s each on one H200.", "a search for paths on the learned potential PET-MAD-S 1.6, 4 runs (99 atoms): 320 to 541 s each on 4 vCPUs (Intel Xeon).", "r²SCAN relaxations and elastic bands in our DFT code, for a hop into a vacancy, 5 runs (99 atoms): 29 to 43 s each on one H100.", "searches for lower electronic states, and single points in r²SCAN, PBEsol and RPBE, in our DFT code, 9 runs (99 to 100 atoms): 47 to 159 s each on one H100.", "r²SCAN relaxations in our DFT code, of a guest on the host's site, 4 runs (100 atoms): 201 to 251 s each on 8 vCPUs (AMD EPYC 9755).", "r²SCAN relaxation of an element's crystal in our DFT code, 2 runs (2 atoms): 7 to 12 s each on 8 vCPUs (AMD EPYC).", "PBEsol relaxation of an element's crystal in our DFT code, 2 runs (2 atoms): 6 to 9 s each on 8 vCPUs (AMD EPYC).", "RPBE relaxation of an element's crystal in our DFT code, 2 runs (2 atoms): 7 to 8 s each on 8 vCPUs (AMD EPYC)."]}